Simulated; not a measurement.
{"formula": "Li4ScIn3Si8O24", "space_group": "P2", "property": "relaxed structure and formation energy", "method": {"name": "r²SCAN", "program": "dft", "known_error": "On oxides and halides in our tests, it missed measured formation enthalpies by 0.07 eV per atom and volumes by 1% on average. Its competing phases and elements may have used any of our builds. Put on one zero, their energies agreed within 0.13 meV per atom in nine of ten, but about one magnetic run in fifty ended in another state."}, "notes": ["A learned potential took the relaxation's first steps, and DFT finished it. No distortion of lower symmetry was looked for, except any that an order of spins or orbitals brings, so the crystal may be unstable against one.", "The hull is built from a list of measured and predicted phases of these elements, in the same method. Most of those were relaxed by a learned potential and then loosely by DFT, which in a few left the potential's cell as it was.", "In our tests the cohesive energies of 22 transition metals missed by 0.4 eV per atom on average, and a compound carries its elements' errors in proportion.", "A label such as Li1 counts that element's sites, in the structure's order.", "Our list of phases has no other structure of this formula, so none was compared.", "The relaxed crystal is itself among the listed phases, one from the Materials Project.", "The gap in r²SCAN is typically 20 to 30% too narrow, by our tests."], "caution": "Some of these results are doubtful; see the notes after them.", "structure": {"cell": {"a": 5.382, "b": 9.079, "c": 9.386, "beta": 102.01}, "sites": [["Li", "1a", 0, 0, 0], ["Li", "1b", 0, 0.016, 0.5], ["Li", "1c", 0.5, 0.518, 0], ["Li", "1d", 0.5, 0.5044, 0.5], ["Sc", "1a", 0, 0.6504, 0], ["In", "1b", 0, 0.3686, 0.5], ["In", "1c", 0.5, 0.8659, 0], ["In", "1d", 0.5, 0.1523, 0.5], ["Si", "2e", 0.2281, 0.3463, 0.1976], ["Si", "2e", 0.2267, 0.6753, 0.6985], ["Si", "2e", 0.2719, 0.8452, 0.301], ["Si", "2e", 0.2713, 0.175, 0.8022], ["O", "2e", 0.057, 0.2776, 0.8538], ["O", "2e", 0.061, 0.7409, 0.355], ["O", "2e", 0.2072, 0.8401, 0.1222], ["O", "2e", 0.209, 0.1769, 0.6228], ["O", "2e", 0.2325, 0.5056, 0.1242], ["O", "2e", 0.247, 0.5167, 0.6278], ["O", "2e", 0.254, 1.0043, 0.3714], ["O", "2e", 0.2563, 0.0162, 0.873], ["O", "2e", 0.2842, 0.6755, 0.8776], ["O", "2e", 0.2915, 0.3451, 0.3767], ["O", "2e", 0.4437, 0.2449, 0.1456], ["O", "2e", 0.4394, 0.7804, 0.6475]], "relaxed_in": "r²SCAN", "before_relaxation": {"source": "a calculated one from the Materials Project", "space_group": "P2", "cell": {"a": 5.439, "b": 9.187, "c": 9.519, "beta": 101.74}, "sites": [["Li", "1a", 0, 0, 0], ["Li", "1b", 0, 0.0047, 0.5], ["Li", "1c", 0.5, 0.5066, 0], ["Li", "1d", 0.5, 0.5019, 0.5], ["Sc", "1a", 0, 0.6425, 0], ["In", "1b", 0, 0.3621, 0.5], ["In", "1c", 0.5, 0.8601, 0], ["In", "1d", 0.5, 0.1445, 0.5], ["Si", "2e", 0.2274, 0.3393, 0.1984], ["Si", "2e", 0.2274, 0.6684, 0.6997], ["Si", "2e", 0.2713, 0.8383, 0.3], ["Si", "2e", 0.2719, 0.1686, 0.8012], ["O", "2e", 0.0552, 0.2689, 0.8532], ["O", "2e", 0.0556, 0.7379, 0.3539], ["O", "2e", 0.2072, 0.8334, 0.1218], ["O", "2e", 0.2087, 0.17, 0.6226], ["O", "2e", 0.2283, 0.4983, 0.1241], ["O", "2e", 0.2442, 0.5099, 0.629], ["O", "2e", 0.2564, 0.9967, 0.3713], ["O", "2e", 0.2573, 0.0098, 0.8719], ["O", "2e", 0.2823, 0.6685, 0.8782], ["O", "2e", 0.2916, 0.3381, 0.3767], ["O", "2e", 0.4451, 0.2395, 0.1463], ["O", "2e", 0.4448, 0.7688, 0.6477]]}}, "values": {"formation_energy_eV_per_atom": -2.784, "energy_above_hull_meV_per_atom": 1, "cohesive_energy_eV_per_atom": 5.86, "band_gap_eV": 4.86, "density_g_per_cm3": 3.8, "volume_Å3_per_atom": 11.21, "magnetic_order": "none", "dimensions_of_bonding": 3, "is_polar": true, "nearest_neighbours_Å": {"Si–O": 1.6, "Li–O": 2.0, "Sc–O": 2.01, "In–O": 2.09}, "neighbours": {"Li1, Li2, Li3 and Li4": "4 O at 2.00 to 2.05 Å [LiO₄, with angles of 89 to 174°]", "Sc": "6 O (2 at 2.01, 2 at 2.11 and 2 at 2.23 Å) [ScO₆ octahedron, uneven bonds, angles 79 to 101°]", "In1, In2 and In3": "6 O at 2.09 to 2.26 Å [InO₆ octahedron, angles 79 to 102°]", "Si1, Si2, Si3 and Si4": "4 O at 1.60 to 1.65 Å [SiO₄ tetrahedron, angles 106 to 115°]", "O1, O2, O11 and O12": "2 Si at 1.63 to 1.64 Å (142 to 144° apart)", "O3 and O9": "1 Si at 1.64 Å, 1 Li at 2.03 to 2.04 Å, 1 In at 2.15 to 2.26 Å and 1 Sc at 2.11 to 2.23 Å", "O4 and O10": "1 Si at 1.64 to 1.65 Å, 1 Li at 2.04 to 2.05 Å and 2 In at 2.14 to 2.26 Å", "O5": "1 Si at 1.60 Å, 1 Sc at 2.01 Å and 1 Li at 2.04 Å", "O6, O7 and O8": "1 Si at 1.60 Å, 1 Li at 2.00 to 2.01 Å and 1 In at 2.09 Å"}, "shortest_distances_of_other_pairs_Å": {"Li–Sc": 2.95, "Li–In": 2.95, "Li–Si": 3.02, "Si–Si": 3.1, "In–Si": 3.31, "Sc–Si": 3.31, "Sc–In": 3.33, "In–In": 3.33}, "lowest_mixture_of_other_formulas": [{"formula": "In2Si2O7", "space_group": "C2/m", "share_of_atoms": 0.412, "formation_energy_eV_per_atom": -2.511, "structure_is_from": "the Materials Project"}, {"formula": "Li2Si2O5", "space_group": "Ccc2", "share_of_atoms": 0.338, "formation_energy_eV_per_atom": -2.833, "structure_is_from": "the Materials Project"}, {"formula": "LiScSi2O6", "space_group": "C2/c", "share_of_atoms": 0.25, "formation_energy_eV_per_atom": -3.172, "structure_is_from": "the Materials Project"}], "energy_above_that_mixture_meV_per_atom": 1}, "notes_on_the_results": {"notes": ["Through its 4 O, Li1 shares edges with 1 Sc and 2 In, and corners with 4 Si. Through their 4 O, Li2 and Li4 each share edges with 3 In, and corners with 4 Si. Through its 4 O, Li3 shares edges with 2 Sc and 1 In, and corners with 4 Si. Through its 6 O, Sc shares edges with 3 Li and 2 In, and corners with 6 Si. Through their 6 O, In1 and In3 each share edges with 3 Li and 2 In, and corners with 6 Si. Through its 6 O, In2 shares edges with 3 Li and 2 Sc, and corners with 6 Si. Through their 4 O, Si1 to Si3 each share corners with 2 Li, 1 Sc, 2 In and 2 Si (Si–O–Si 142 to 144°). Through its 4 O, Si4 shares corners with 2 Li, 3 In and 2 Si (Si–O–Si 144°).", "The formation energy is relative to bcc Li, hcp Sc (ferromagnetic in r²SCAN, unlike the real metal; the moments lower that metal by about 40 meV per Sc atom), tetragonal In, diamond Si and O₂ molecules.", "No moments survive from a start with parallel spins.", "Whether the band gap is direct is left open, since the calculated cell is nearly 2 copies of a smaller one, whose bands it folds together."]}, "run_times": {"relaxation_and_ground_state": ["The learned potential PET-MAD, first guess at the structure, which DFT may not use (40 atoms): 16 s on 4 vCPUs (AMD EPYC).", "r²SCAN single point, 2 runs (40 atoms): 30 s (24 k-points, spin-polarised) and 50 s (84 k-points) on 16 vCPUs (Intel Xeon).", "r²SCAN relaxation (40 atoms, 24 k-points, 4 steps): 20 s on 16 vCPUs (Intel Xeon).", "r²SCAN single point with band energies, 2 runs (40 atoms, 24 k-points): 17 s (bands at 10 k-points) and 34 s (bands at 66 k-points) on 16 vCPUs.", "Together these used 41 vCPU-minutes."]}}